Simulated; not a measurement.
{"formula": "Ni2Ga", "space_group": "P-3m1", "property": "plasma frequency and Fermi velocity", "method": {"name": "r²SCAN", "program": "The DFT code and BoltzTraP2 26.3.1", "known_error": "In our tests on 28 metals, its plasma frequencies missed the measured ones by 13% in the median and were mostly too high, most of all in the magnets Fe and FeSn, at 1.7 and 2.6 times the measured."}, "notes": ["BoltzTraP2 interpolated the bands from 885 irreducible k-points. The sums over the Fermi surface are at 300 K, without spin–orbit coupling. The plasma frequency is Drude's, unscreened. All electrons are taken to have one mean free path λ, which isn't calculated. Correlations that make electrons heavier are left out."], "values": {"plasma_frequency_eV": 4.67, "rms_fermi_velocity_1e5_m_per_s": 4.7, "resistivity_times_mean_free_path_1e-16_ohm_m2": 11.0, "lowest_plasma_frequency_eV": 3.48, "highest_plasma_frequency_eV": 5.16, "resistivity_times_mean_free_path_along_best_axis_1e-16_ohm_m2": 9.11, "resistivity_times_mean_free_path_along_worst_axis_1e-16_ohm_m2": 18.6}, "structure": {"cell": {"a": 3.989, "c": 4.953}, "sites": [["Ni", "1a", 0, 0, 0], ["Ni", "1b", 0, 0, 0.5], ["Ni", "2d", "1/3", "2/3", 0.1992], ["Ga", "2d", "1/3", "2/3", 0.7048]], "relaxed_in": "r²SCAN", "starting_structure": "a calculated one from the Alexandria database"}, "ground_state": {"method": "r²SCAN", "program": "dft", "energy_above_hull_meV_per_atom": 26, "magnetic_order": "none"}, "notes_on_the_results": {"notes": ["The plasma frequency is 5.16 eV in the ab plane and 3.48 along c, with a root mean square of 4.67. On their own k-mesh, these sums have 0.43 states per eV and atom at the Fermi level.", "The resistivity times λ is 9.11 × 10⁻¹⁶ Ω m² in the ab plane and 18.6 along c, with a harmonic mean of 11.0.", "The remaining notes are on the crystal's structure and ground state.", "The crystal lies 26 meV per atom above another structure of this formula, one built by analogy with a form of Pt₂Ga, in space group Pmma."]}, "run_times": {"this_property": ["r²SCAN single point with band energies, 4 runs (6 atoms, 800 k-points): from 16 s (bands at 131 k-points) to 23 s (bands at 320 k-points) on 4 vCPUs (Intel Xeon), summing to 79 s.", "r²SCAN single point with band energies (6 atoms, 800 k-points, bands at 885 k-points): 6 s on 16 vCPUs (AMD EPYC).", "BoltzTraP2, band interpolation and Boltzmann transport, 3 runs (6 atoms, 6 bands): from 7 s (375 irreducible k-points) to 10 s (885 irreducible k-points) on 4 vCPUs (AMD EPYC), summing to 27 s.", "Together these used 8.7 vCPU-minutes."]}}